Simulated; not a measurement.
{"formula": "La3Co3Ga", "space_group": "Cmcm", "property": "altermagnetism and spin splitting", "method": {"name": "r²SCAN", "program": "dft", "known_error": "Its classing of a given order agreed with a second analysis for all 137 antiferromagnets in our tests, so it is as sure as the calculated order and structure."}, "notes": ["These values belong to the calculated collinear order, which may well not be the real one, and another order would have others.", "The remaining notes are on the crystal's structure and ground state.", "r²SCAN puts the magnetic metals Cr, Fe and Co too low in energy beside many of their compounds, so one that has been made can seem unstable, most of all where that element is among its competing phases.", "r²SCAN can give a metal moments that are too large, or that the real one lacks, and can choose the wrong order."], "structure": {"cell": {"a": 4.349, "b": 10.949, "c": 12.86}, "sites": [["La", "4c", 0, 0.027, 0.25], ["La", "8f", 0, 0.2618, 0.6067], ["Co", "4c", 0, 0.3569, 0.25], ["Co", "8f", 0, 0.439, 0.0833], ["Ga", "4a", 0, 0, 0]], "relaxed_in": "r²SCAN", "starting_structure": "a guess, made by putting other elements into another crystal's structure, and relaxing or resizing it with learned potentials"}, "values": {"is_altermagnet": false, "largest_spin_moment_within_a_sphere_μB": 1.55, "best_other_order_less_best_altermagnet_meV_per_magnetic_atom": -119}, "ground_state": {"method": "r²SCAN", "program": "dft", "energy_above_hull_meV_per_atom": 87, "magnetic_order": "antiferromagnetic"}, "notes_on_the_results": {"notes": ["In the calculated order, spins are parallel out to 5.03 Å, and opposed in all of the Co2–Co2 pairs at 5.14 Å and in all of the Co1–Co2 pairs at 5.50 Å. An element's sites are numbered as they come in the structure. The real crystal's pattern can be another.", "It isn't an altermagnet, since a translation takes one spin's atoms to the other's, which makes the two spins' bands the same at every k-point. Of the orders that were searched, the best altermagnet lies 119 meV per Co higher. That compares the best order of each sort on the structure and k-points of the search's rougher runs, and so leaves out what each gains by relaxing."]}}